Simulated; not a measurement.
{"formula": "FrInBi2", "space_group": "C2/c", "property": "band gap", "method": {"name": "HSE06, without phonons or spin–orbit coupling, but for the values that name the coupling", "program": "dft", "known_error": "In our tests HSE06 closed several narrow gaps, of up to 0.3 eV, and an optical one of 0.75 eV. A zero can also be false where the real crystal has a lower symmetry."}, "notes": ["The remaining notes are on the crystal's structure and ground state.", "Nearly all the compounds of Fr from which the hull is built are copies of like elements' compounds, so a missing competing phase is likelier than usual."], "caution": "The crystal's structure or ground state is in some doubt; see the notes after the results.", "values": {"band_gap_eV": 0.0, "band_gap_with_spin_orbit_eV": 0.0}, "structure": {"cell": {"a": 6.812, "b": 14.939, "c": 6.802, "beta": 111.43}, "sites": [["Fr", "4e", 0, 0.1057, 0.25], ["In", "4e", 0, 0.7457, 0.25], ["Bi", "8f", 0.1427, 0.3763, 0.1232]], "relaxed_in": "r²SCAN+rVV10", "starting_structure": "a guess, made by putting other elements into another crystal's structure, with its cell estimated from like compounds, by learned potentials and a fit to DFT's volumes"}, "ground_state": {"method": "r²SCAN+rVV10", "program": "dft", "energy_above_hull_meV_per_atom": 3, "band_gap_eV": 0.0, "band_gap_with_spin_orbit_eV": 0.0, "magnetic_order": "none"}, "notes_on_the_results": {"notes": ["The valence and conduction bands overlap, by at least 0.09 eV.", "When HSE06 is made self-consistent with spin–orbit coupling, any gap is still under 0.05 eV.", "The remaining notes are on the crystal's structure and ground state.", "The ground state's bands, in r²SCAN+rVV10, touch or overlap only slightly, and that functional can close a real gap.", "Spin–orbit coupling takes the ground state's density of states at the Fermi level from 0.04 to 0.19 per eV per atom."]}, "run_times": {"this_property": ["HSE06 single point with band energies (8 atoms, 60 k-points, bands at 6 k-points): 44 s on 32 vCPUs (Intel Xeon).", "HSE06+SOC single point with band energies (8 atoms, 60 k-points, bands at 3 k-points): 5.6 h on 32 vCPUs (Intel Xeon).", "Together these used 181 vCPU-hours."]}}